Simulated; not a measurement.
{"film": "amorphous In–Zn oxide (In:Zn = 1:3)", "defect": "an oxygen vacancy", "method": "Plane-wave PAW DFT in VASP 6.6.1, with the potentials In_d, Ga_d_GW, Zn, O and H, at 450 eV, in a periodic amorphous cell of about 72 metal atoms, made self-consistent at the one k-point (¼, ¼, ¼). Each run begins with a rough one in PBEsol, which in a charged cell gives a BRMIX warning, as it starts from neutral atoms. Every run is a single point at a structure that r²SCAN relaxed in our DFT code, in a cell that a learned potential had quenched. A defect's structure is a minimum from a search about one site. It needn't be the lowest there, nor its charge the stable one. The cell has one defect for about 100 O, and a uniform background cancels any charge. Its O are matched to the perfect film's by the least movement, which also names any vacant site, and a distance from the defect is from the nearest of that site and its H. The O K edge is the absorption of X-rays by one O's 1s electron, in the dipole approximation, as the mean of three polarisations. The cell is made self-consistent, without spin, with a whole 1s electron or half of one taken from that O and from the cell, in the meta-GGA r²SCAN or LAK. With that density held, the empty levels are found at four special k-points. A line's energy is its level, plus the cost in total energy of the whole hole in the same functional, plus one constant for each method, which puts crystalline ZnO's highest peak at 537.6 eV, the median of seven published spectra, which span 1.1 eV. Lines are Gaussians, 1 eV wide at half height, and there are no vibrations or excitations of a second electron. Everything is for 528 to 548 eV. The edge is where the cross-section first reaches 0.25 Mb, the mean energy is weighted by it, and a peak is a maximum that stands out by 3% of the highest. An initial-state shift is the depth of r²SCAN's 1s level with no hole, less the mean in the perfect cell. For that, the levels of the half of the atoms that lie furthest from the defect are aligned with the perfect cell's. The O is the hydroxyl's, or at a vacancy the one within 4 Å whose level the vacancy changes most, up or down. It's compared with the O at the same site of the perfect film. A film's spectrum would be the mean over all its O. The initial-state shifts aren't corrected for the charged defect's periodic images or background. In, Ga and Zn count as bonded to O within 2.65, 2.35 and 2.5 Å, and to H within 2.45, 2.2 and 2.25, and H to O within 1.3.", "film's_making": "The film is modelled by 7 cubic, periodic and stoichiometric cells of 153 atoms, with no surface and no hydrogen of their own. A learned potential cooled each from a melt, at 30 K/ps from 1,900 to 700 K, at no pressure. Most compositions were cooled more slowly, but those like this one then tend to crystallise. 3 more of this film's cells were dropped for beginning to crystallise. r²SCAN relaxed the cells to zero pressure, though a cube keeps a shear stress of about 1 GPa, and aged them: it put a vacancy (neutral, and +2) or a proton at each O, or a hydride beside each metal atom, relaxed, undid that and relaxed again, and kept any form that was over 0.04 eV lower with no O–O or metal–metal bond. A wider search can still find lower ones. A sputtered or ALD film isn't made so, and its structure may differ.", "known_errors": "At three sites in r²SCAN with a whole hole, a 3×3×3 mesh in place of the four k-points changed the cross-section by 1% on average, and moved the edge and peaks by at most 0.1 eV, though a faint peak can come or go. No larger cell was tried, and no second code has repeated a spectrum.", "lab_check": "Six measured peaks of crystalline β-Ga₂O₃, In₂O₃ and Mg(OH)₂ were compared with our nearest ones. On the scale that we had fixed beforehand, from the highest peaks of ZnO and MgO, r²SCAN's with a whole hole were 1.0 eV off on average, or 30% of the peaks' spacing, which misses our bar of 15%. That matched different peaks of MgO, so after seeing the spectra we set the scale here on ZnO alone. On it the miss is 0.5 eV (15%) with a whole hole in either functional, which is no fresh test. Half a hole does as well on the oxides, but gives no separate first peak in the hydroxide. The heights weren't checked, and we found no measured spectrum of a film like these or of a defect.", "series": "O K edges: oxygen vacancies in amorphous In–Zn oxide (In:Zn = 1:3)", "cell": {"name": "cell 7, site 83", "atoms_with_no_defect": "In18 Zn54 O81", "side_Å": 12.42, "film's_density_g/cm³": 6.03}, "charge": "+2", "metals_about_the_vacant_site_in_the_perfect_film": "InZn3", "atoms_within_4_Å_of_the_defect_or_described_below,_by_their_numbers_in_this_cell,_xyz_in_Å": "the vacant site: 0.00 0.00 0.00; Zn 33: 1.84 1.18 0.89; In 0: -2.29 0.33 0.59; Zn 66: 0.83 1.05 -2.13; O 138: -2.20 -1.23 -0.76; Zn 55: -0.66 -1.92 -1.73; O 77: 2.13 1.53 -0.86; Zn 37: 1.68 -2.10 1.02; O 76: -1.68 2.32 0.50; O 86: 0.29 -0.64 -2.85; O 135: 0.51 -2.90 -0.45; O 145: 2.37 -0.35 1.90; O 93: -1.69 0.33 2.55; O 129: -0.86 1.88 -2.58; O 103: 1.19 2.12 2.43; O 101: 0.42 -2.33 2.56; Zn 23: -0.74 2.30 2.62; Zn 41: -1.91 2.89 -1.33; Zn 46: -1.51 0.23 -3.49; Zn 21: -1.05 -1.14 3.62", "O": "atom 77", "is": "the most changed O within 4 Å", "neighbours_(and_how_many_O_each_metal_has)": "Zn at 1.81 Å (3 O), Zn at 1.88 Å (4 O), Zn at 2.06 Å (4 O), Zn at 2.07 Å (4 O)", "from_the_defect_Å": 2.76, "in_the_perfect_film": "Zn at 1.91 Å (4 O), Zn at 1.93 Å (4 O), Zn at 1.98 Å (4 O), Zn at 1.99 Å (4 O)", "moved_from_there_Å": 0.12, "initial-state_shift_in_r²SCAN_eV": 0.52, "of_which_the_change_from_the_perfect_film_eV": 0.73, "absorption_in_the_perfect_film": {"cross-section_in_Mb_at_every_0.5_eV_from_528_eV": {"r²SCAN, whole hole": "0.00 0.00 0.00 0.00 0.00 0.01 0.04 0.10 0.18 0.25 0.39 0.65 0.92 1.05 1.06 1.11 0.97 0.78 0.73 0.83 0.90 0.84 0.72 0.60 0.51 0.43 0.41 0.40 0.36 0.32 0.33 0.35 0.37 0.40 0.43 0.44 0.41 0.38 0.38 0.40 0.43", "r²SCAN, half a hole": "0.00 0.00 0.00 0.00 0.02 0.04 0.08 0.14 0.18 0.24 0.37 0.55 0.77 0.91 1.03 1.14 1.14 0.99 0.90 0.97 1.04 1.04 0.97 0.84 0.68 0.60 0.56 0.49 0.43 0.41 0.43 0.44 0.44 0.47 0.52 0.49 0.45 0.44 0.45 0.47 0.48", "LAK, whole hole": "0.00 0.00 0.00 0.00 0.00 0.02 0.05 0.12 0.20 0.29 0.45 0.73 0.94 0.99 1.02 1.07 0.90 0.73 0.69 0.80 0.87 0.81 0.69 0.57 0.47 0.40 0.38 0.38 0.34 0.31 0.31 0.34 0.36 0.40 0.43 0.43 0.40 0.36 0.37 0.39 0.42"}, "peaks_in_eV_(and_Mb)": {"r²SCAN, whole hole": "535.4 (1.11), 538.0 (0.90), 545.3 (0.44)", "r²SCAN, half a hole": "535.7 (1.16), 538.2 (1.05), 545.1 (0.52)", "LAK, whole hole": "535.4 (1.08), 537.9 (0.87), 545.3 (0.44)"}, "edge_eV": {"r²SCAN, whole hole": 532.47, "r²SCAN, half a hole": 532.53, "LAK, whole hole": 532.3}, "mean_energy_eV": {"r²SCAN, whole hole": 538.78, "r²SCAN, half a hole": 539.06, "LAK, whole hole": 538.69}}, "absorption_with_the_defect": {"cross-section_in_Mb_at_every_0.5_eV_from_528_eV": {"r²SCAN, whole hole": "0.00 0.00 0.00 0.00 0.00 0.02 0.10 0.21 0.32 0.43 0.47 0.53 0.69 0.84 0.94 1.01 1.12 1.04 0.84 0.76 0.78 0.76 0.69 0.58 0.46 0.39 0.36 0.38 0.39 0.36 0.33 0.30 0.30 0.33 0.37 0.39 0.39 0.41 0.44 0.46 0.46", "r²SCAN, half a hole": "0.00 0.00 0.00 0.00 0.01 0.04 0.12 0.23 0.36 0.42 0.46 0.53 0.62 0.71 0.79 0.98 1.21 1.22 1.06 1.00 1.05 1.02 0.91 0.77 0.63 0.52 0.50 0.51 0.47 0.41 0.37 0.36 0.38 0.41 0.42 0.42 0.43 0.45 0.49 0.50 0.52", "LAK, whole hole": "0.00 0.00 0.00 0.00 0.01 0.06 0.17 0.26 0.35 0.44 0.47 0.53 0.69 0.83 0.89 0.95 1.07 0.99 0.81 0.72 0.73 0.72 0.64 0.54 0.44 0.38 0.35 0.37 0.38 0.35 0.31 0.29 0.29 0.32 0.36 0.38 0.38 0.40 0.43 0.45 0.45"}, "peaks_in_eV_(and_Mb)": {"r²SCAN, whole hole": "536.1 (1.12), 541.9 (0.40)", "r²SCAN, half a hole": "536.2 (1.25), 538.1 (1.05)", "LAK, whole hole": "536.1 (1.08)"}, "edge_eV": {"r²SCAN, whole hole": 531.69, "r²SCAN, half a hole": 531.58, "LAK, whole hole": 531.41}, "mean_energy_eV": {"r²SCAN, whole hole": 538.67, "r²SCAN, half a hole": 538.89, "LAK, whole hole": 538.57}}, "change_from_the_perfect_film_eV": {"edge": {"r²SCAN, whole hole": -0.79, "r²SCAN, half a hole": -0.95, "LAK, whole hole": -0.89}, "mean energy": {"r²SCAN, whole hole": -0.11, "r²SCAN, half a hole": -0.17, "LAK, whole hole": -0.12}}, "run_times": ["r²SCAN ground state, with core levels and field gradients, in VASP, 2 runs (152 to 153 atoms): 355 to 727 s each on 16 vCPUs (Intel Xeon).", "r²SCAN single point with a core hole, and its absorption at that density, in VASP, 2 runs (152 to 153 atoms): 1,533 to 1,683 s each on 16 vCPUs (AMD EPYC).", "r²SCAN single point with half a core hole, and its absorption at that density, in VASP, 2 runs (152 to 153 atoms): 1,131 to 1,887 s each on 16 vCPUs (Intel Xeon).", "LAK single point with a core hole, and its absorption at that density, in VASP, 2 runs (152 to 153 atoms): 1,081 to 1,655 s each on 16 vCPUs (AMD EPYC, Intel Xeon).", "LAK ground state, with core levels and field gradients, in VASP, 2 runs (152 to 153 atoms): 395 to 480 s each on 16 vCPUs (Intel Xeon)."]}